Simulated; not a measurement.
{"material": "amorphous Ni₅₀Mo₃₂W₁₈", "nominal_atomic_percent": {"Mo": 32.0, "Ni": 50.0, "W": 18.0}, "how_its_cells_were_made": "The learned potential PET-MAD-S 1.6 cooled 6 melts of about 100 atoms (starting temperature 2000 to 2300 K) at 16 to 140 K/ps, with its pressure corrected to DFT's, to 45% of their starting temperature, and then to 300 K in a few ps. VASP, in r²SCAN at one k-point, without spin, then relaxed each glass's atoms and volume at 0 K. So fast a quench leaves more disorder than a real glass has, and the composition may really crystallise or unmix.", "cell": "Number 6 of 6. One cell's values scatter about the glass's.", "atoms_in_the_cell": {"Mo": 32, "Ni": 50, "W": 18}, "structure": {"method": "A learned potential's quench, relaxed in r²SCAN by VASP.", "cubic_cell_side_angstrom": 10.989, "positions_angstrom": {"Mo": [[6.96, 5.12, 2.11], [4.19, 0.48, 8.58], [8.21, 8.12, 8.61], [10.81, 9.14, 7.68], [4.14, 8.99, 8.06], [4.33, 6.35, 7.29], [7.89, 3.57, 6.77], [8.25, 5.18, 8.91], [5.4, 2.85, 3.2], [8.57, 6.64, 0.1], [4.01, 1.24, 5.62], [1.62, 7.73, 9.78], [7.15, 5.97, 6.44], [2.52, 7.71, 3.45], [10.27, 8.68, 10.42], [3.16, 10.2, 2.2], [3.89, 9.0, 5.33], [0.08, 5.0, 10.38], [9.74, 4.89, 5.03], [1.75, 10.17, 9.1], [9.16, 7.45, 6.31], [0.93, 8.76, 5.27], [3.29, 3.38, 7.43], [6.84, 8.79, 4.53], [8.7, 2.61, 4.06], [5.86, 2.04, 7.62], [3.97, 3.72, 1.23], [2.74, 6.02, 5.42], [6.09, 5.09, 10.62], [2.42, 5.59, 0.43], [1.33, 5.13, 3.34], [9.69, 4.89, 2.42]], "Ni": [[10.11, 4.83, 7.45], [7.87, 9.94, 2.63], [8.62, 1.23, 10.98], [8.4, 9.75, 6.61], [10.74, 7.04, 3.94], [7.43, 1.16, 2.43], [10.18, 2.62, 6.32], [5.84, 4.46, 8.18], [6.21, 8.22, 6.82], [8.31, 1.19, 6.79], [2.01, 1.55, 8.67], [7.91, 0.12, 4.7], [0.08, 2.39, 10.63], [10.37, 6.77, 8.72], [4.76, 2.61, 10.0], [1.34, 9.77, 0.5], [8.12, 6.66, 3.97], [2.87, 8.01, 0.99], [6.33, 9.64, 8.88], [1.33, 3.3, 1.54], [9.83, 10.38, 1.24], [6.17, 6.81, 8.78], [2.24, 10.52, 6.75], [0.65, 3.3, 8.27], [0.46, 9.3, 2.8], [5.83, 9.93, 1.36], [3.9, 4.78, 9.47], [1.04, 4.23, 6.01], [1.5, 1.83, 6.2], [2.15, 7.95, 7.24], [7.21, 2.81, 9.43], [6.09, 7.89, 10.79], [4.01, 7.07, 9.97], [4.12, 5.2, 3.37], [10.88, 0.84, 7.93], [9.42, 2.58, 8.75], [9.92, 0.37, 3.36], [4.88, 1.08, 1.21], [6.86, 7.73, 2.06], [4.86, 8.52, 3.01], [7.11, 4.47, 4.39], [5.34, 6.76, 4.73], [9.43, 9.15, 4.43], [10.73, 0.13, 10.15], [2.19, 3.41, 10.13], [3.11, 1.7, 2.69], [0.42, 6.53, 6.37], [6.53, 2.0, 5.19], [9.76, 2.3, 1.84], [6.3, 0.6, 10.28]], "W": [[5.04, 4.23, 5.7], [4.73, 6.56, 1.49], [2.83, 3.26, 4.49], [10.41, 0.17, 5.69], [0.78, 0.85, 1.78], [2.71, 1.16, 0.05], [8.54, 0.03, 8.86], [1.79, 5.55, 8.27], [6.08, 10.7, 6.43], [0.32, 2.62, 4.0], [4.11, 9.68, 10.65], [9.3, 8.02, 2.15], [5.3, 0.1, 3.66], [1.84, 0.09, 4.25], [8.92, 3.85, 0.12], [7.83, 9.53, 0.07], [0.48, 6.95, 1.35], [6.66, 2.76, 0.83]]}}, "density": {"method": "The volume that VASP's r²SCAN gave after the learned potential's quench.", "known_error": "Against 31 measured amorphous metals it was 3% high on average, and its root-mean-square error in a change was 9%.", "g_per_cm3": 11.7}, "resistivity": {"method": "Calculated by the Kubo–Greenwood formula, in r²SCAN without spin, by our plane-wave PAW DFT code, at 500 eV on a shifted 3×3×3 mesh. The formula's delta function is broadened to a half-width of 0.1 eV at 1/e of its height. The conductivity is averaged over the axes. The structure is VASP's relaxed one, with no thermal motion, so the temperature enters only by the Fermi function. Spin–orbit coupling, localisation beyond the cell, and a real sample's impurities, voids and surfaces are left out.", "known_error": "It narrowly missed our bar on 93 measured amorphous metals with under 40% of Mn, Fe and Co. It was about 10% low on average, and the root-mean-square error of the logarithm was 26% (32% among films), against 53% for one constant. By a split made afterwards, the 71 that are based on transition metals give 21% against 28%, with 83% of clearly different pairs in the right order, where our bar is 85%. All ten that measure over 300 µΩ cm came out at 0.4 to 0.7 of that. Only one of the 93 held nitrogen, and none was a boride or phosphide of an early transition metal.", "at_300_k_microohm_cm": 113.0, "at_other_broadenings_microohm_cm": {"0.05 eV": 110.0, "0.2 eV": 119.0, "0.4 eV": 117.0}, "notes_on_the_results": {"cautions": ["Among the checked alloys that were calculated at 100 to 200 µΩ cm, one constant did as well as this method (22%), so a small difference from another such alloy may not be real."]}}, "density_of_states": {"method": "Our sums over the same levels, in r²SCAN without spin, by our plane-wave PAW DFT code, each broadened by exp(−x²/s²) with s = 0.15 eV, and counting both spins.", "known_error": "It wasn't checked against measurements. A measured Sommerfeld coefficient is larger than the bare one, by the electrons' coupling to vibrations and spins.", "at_the_fermi_level_per_ev_and_atom": 0.91}, "run_times": ["r²SCAN ground state and Kubo–Greenwood sums in our DFT code (100 atoms): 285 s on 16 vCPUs (AMD EPYC)."]}